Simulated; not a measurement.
{"formula": "Rh3PtIn4", "space_group": "I4/mmm", "property": "orbital make-up of the electronic states", "method": {"name": "r²SCAN, with Löwdin's projections of the states", "program": "our DFT code", "known_error": "In our tests on 61 crystals, our DFT code and VASP agreed within 0.05 eV on a centre and 1 point on a share nine times in ten, but another choice of orbitals often changes a share by 10 to 60% of itself, and typically moves a centre by 0.1 eV, or by 0.3 for an early metal's d and 0.7 for a metal's p."}, "notes": ["Our DFT code projects the states on free atoms' orbitals, made orthogonal by Löwdin's method, and our own script averages over energy, so counts and shares are approximate.", "A shell's centre is the mean energy of the middle 80% of its filled states, over all its element's atoms, and its marks are the means around their 10% and 90% points. Its count includes its share of the bonds, so a formally empty shell has one too.", "Energies are from the Fermi level, and states are counted down to −12 eV, or −17 for In 5s and In 5p. A shell may have gaps between its marks, so its centre is a mean and needn't be a level. Weight in a distant band can pull a mark far out, and the centre too.", "Densities of states are of both spins, and are converged to about 5%, except beside narrow peaks and in dips. Those at the Fermi level are averaged over about 0.1 eV, so beside a steep edge they take in its tail.", "The rest of the states lies in shells that aren't named, such as most elements' outer s, or in no orbital, as between the atoms. Most metals' empty p shells aren't projected on, so their neighbours' counts and shares take in part of that weight.", "These states are calculated without spin–orbit coupling, which would split In 5p and Pt 5d."], "caution": "The crystal's structure or ground state is in some doubt; see the notes after the results.", "values": {"filled_shells": {"Rh 4d": {"electrons_per_atom": 8.5, "centre_eV": -2.43, "lower_mark_eV": -4.5, "upper_mark_eV": -1.1}, "Pt 5d": {"electrons_per_atom": 9.1, "centre_eV": -3.74, "lower_mark_eV": -5.5, "upper_mark_eV": -1.9}, "In 5s": {"electrons_per_atom": 0.9, "centre_eV": -7.1, "lower_mark_eV": -9.5, "upper_mark_eV": -4.2}, "In 5p": {"electrons_per_atom": 2.0, "centre_eV": -4.36, "lower_mark_eV": -8.1, "upper_mark_eV": -1.4}}, "states_at_the_fermi_level_per_eV_per_atom": 0.45, "mean_states_per_eV_per_atom_in_ranges_from_the_fermi_level": {"−1.5 to 0 eV": 0.48, "−0.3 to 0 eV": 0.49, "0 to 0.3 eV": 0.43, "0 to 1.5 eV": 0.4}, "shares_at_the_fermi_level_percent": {"Rh 4d": 57, "In 5p": 25, "Pt 5d": 7, "In 5s": 4, "the rest": 7}, "states_at_the_fermi_level_per_eV_per_atom_of_its_element": {"Rh 4d": 0.69, "Pt 5d": 0.25, "In 5s": 0.034, "In 5p": 0.22}}, "structure": {"cell": {"a": 4.647, "c": 12.42}, "sites": [["Rh", "2a", 0, 0, 0], ["Rh", "4e", 0, 0, 0.2488], ["Pt", "2b", 0, 0, 0.5], ["In", "8g", 0, 0.5, 0.1263]], "relaxed_in": "r²SCAN", "starting_structure": "a calculated one from the Alexandria database"}, "ground_state": {"method": "r²SCAN", "program": "our DFT code", "energy_above_hull_meV_per_atom": 49, "magnetic_order": "none"}, "notes_on_the_results": {"notes": ["Within 1.5 eV of the Fermi level the density of states, per eV and atom and averaged over about 0.1 eV, is highest (1.46) at the lower end of that range. Within 1.5 eV of the Fermi level it is lowest (0.25) at −0.65 eV.", "The remaining notes are on the crystal's structure and ground state.", "Started from a learned potential's guess instead, DFT relaxes the crystal into another form, with space group I4/mmm and 16.76 Å³ per atom, which is 14 meV per atom lower, and which the energy above the hull doesn't count."]}, "run_times": {"this_property": ["Our DFT code, r²SCAN single point with density of states (8 atoms, 8×8×8 k-mesh, 15×15×15 k-mesh for the density of states): 16 s on 16 vCPUs (AMD EPYC)."]}}